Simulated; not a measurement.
{"formula": "Sr2PtZn4Ge3", "space_group": "P-4m2", "property": "orbital make-up of the electronic states", "method": {"name": "r²SCAN, with Löwdin's projections of the states", "program": "our DFT code", "known_error": "In our tests on 61 crystals, our DFT code and VASP agreed within 0.05 eV on a centre and 1 point on a share nine times in ten, but another choice of orbitals often changes a share by 10 to 60% of itself, and typically moves a centre by 0.1 eV, or by 0.3 for an early metal's d and 0.7 for a metal's p."}, "notes": ["Our DFT code projects the states on free atoms' orbitals, made orthogonal by Löwdin's method, and our own script averages over energy, so counts and shares are approximate.", "A shell's centre is the mean energy of the middle 80% of its filled states, over all its element's atoms, and its marks are the means around their 10% and 90% points. Its count includes its share of the bonds, so a formally empty shell has one too.", "In our tests against measurement (in arXiv:1505.05245 and arXiv:2007.11150), r²SCAN put the d states of Zn and Cd 1.6 to 3.2 eV too high.", "Energies are from the Fermi level, and states are counted down to −12 eV, or −17 for Zn 3d, Ge 4s and Ge 4p. A shell may have gaps between its marks, so its centre is a mean and needn't be a level. Weight in a distant band can pull a mark far out, and the centre too.", "Densities of states are of both spins, and are converged to about 5%, except beside narrow peaks and in dips. Those at the Fermi level are averaged over about 0.1 eV, so beside a steep edge they take in its tail.", "The rest of the states lies in shells that aren't named, such as most elements' outer s, or in no orbital, as between the atoms. Most metals' empty p shells aren't projected on, so their neighbours' counts and shares take in part of that weight.", "The empty d shell of Sr is projected on for the shares, and not for the counts.", "The d shell of Sr is wide enough to take in part of the neighbours' states, so its weight at the Fermi level can be too high.", "These states are calculated without spin–orbit coupling, which would split Pt 5d."], "structure": {"cell": {"a": 4.341, "c": 10.555}, "sites": [["Sr", "2g", 0, 0.5, 0.2442], ["Pt", "1a", 0, 0, 0], ["Zn", "1c", 0.5, 0.5, 0.5], ["Zn", "1d", 0, 0, 0.5], ["Zn", "2g", 0, 0.5, 0.8727], ["Ge", "1b", 0.5, 0.5, 0], ["Ge", "2g", 0, 0.5, 0.6354]], "relaxed_in": "r²SCAN", "starting_structure": "a calculated one from the Alexandria database"}, "values": {"filled_shells": {"Pt 5d": {"electrons_per_atom": 9.4, "centre_eV": -3.06, "lower_mark_eV": -4.9, "upper_mark_eV": -1.6}, "Zn 3d": {"electrons_per_atom": 10.0, "centre_eV": -7.64, "lower_mark_eV": -7.8, "upper_mark_eV": -7.3}, "Ge 4s": {"electrons_per_atom": 1.7, "centre_eV": -8.71, "lower_mark_eV": -10.3, "upper_mark_eV": -3.5}, "Ge 4p": {"electrons_per_atom": 4.0, "centre_eV": -2.8, "lower_mark_eV": -6.2, "upper_mark_eV": -0.7}}, "states_at_the_fermi_level_per_eV_per_atom": 0.36, "mean_states_per_eV_per_atom_in_ranges_from_the_fermi_level": {"−1.5 to 0 eV": 0.35, "−0.3 to 0 eV": 0.26, "0 to 0.3 eV": 0.38, "0 to 1.5 eV": 0.26}, "shares_at_the_fermi_level_percent": {"Ge 4p": 33, "Sr 4d": 27, "Pt 5d": 6, "Ge 4s": 2, "Zn 3d": 2, "the rest": 30}, "states_at_the_fermi_level_per_eV_per_atom_of_its_element": {"Sr 4d": 0.48, "Pt 5d": 0.23, "Zn 3d": 0.014, "Ge 4s": 0.021, "Ge 4p": 0.39}}, "ground_state": {"method": "r²SCAN", "program": "our DFT code", "energy_above_hull_meV_per_atom": 61, "magnetic_order": "none"}, "notes_on_the_results": {"notes": ["Within 1.5 eV of the Fermi level the density of states, per eV and atom and averaged over about 0.1 eV, is highest (0.47) at the lower end of that range. Within 1.5 eV of the Fermi level it is lowest (0.16) at +1.05 eV."]}, "run_times": {"this_property": ["Our DFT code, r²SCAN single point with density of states, 2 runs (10 atoms, 256 k-points, 1,575-point k-mesh for the density of states): 31 to 33 s each on 16 vCPUs (AMD EPYC).", "Of these, the runs added for the analysis of the shells (methods run: r²SCAN) used 8.3 vCPU-minutes.", "Of these, the runs added for the analysis of the Fermi level (methods run: r²SCAN) used 8.8 vCPU-minutes.", "A calculation may also rest on runs that weren't added for it."]}}